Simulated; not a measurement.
{"formula": "IrIn2", "space_group": "Fddd", "property": "surface energy and work function", "of": {"face": "(0 1 1)", "termination": "In, with Ir at 0.39 Å beneath it as cut"}, "method": {"name": "r²SCAN on a slab", "program": "dft", "known_error": "In our r²SCAN tests, work functions were 0.2 eV too low on average and up to 0.7 (37 faces of 16 crystals), and five elements' mean surface energies within 21% of measurement; compounds' are untested."}, "notes": ["The surface stress is rough: in our test on one face of a metal, it went from 0.8 to 1.9 N/m with the mesh and the thickness.", "The cut breaks 25.4 In–In (3.06 to 3.45 Å), 14.5 Ir–In (2.82 to 2.88 Å) and 3.6 Ir–Ir (2.83 Å) bonds per nm², for the two new faces together.", "The slab is bare and stoichiometric. A learned potential (PET-OMat) chose its cut and starting positions, from which r²SCAN relaxed it. A reconstruction may have been missed, and no other thickness was tried.", "The values leave out spin–orbit coupling.", "The remaining notes are on the crystal's structure and ground state.", "A real form can lie above another if it is made at high pressure or temperature. DFT can also misrank two forms, as r²SCAN puts rutile above anatase, and hcp Co above bcc."], "structure": {"origin_choice": 2, "cell": {"a": 5.356, "b": 9.92, "c": 18.046}, "sites": [["Ir", "16g", 0.125, 0.125, 0.256], ["In", "16f", 0.125, 0.2793, 0.125], ["In", "16g", 0.125, 0.125, 0.5388]], "relaxed_in": "r²SCAN", "starting_structure": "a calculated one from the Materials Project", "slab": {"atoms": 36, "thickness_A": 13.0, "surface_cell": {"a": 5.36, "b": 10.3, "gamma": 90.0}}}, "values": {"surface_energy_J_per_m2": 0.85, "work_function_eV": 4.33, "tensile_surface_stress_averaged_over_directions_N_per_m": 1.5, "outer_atoms_move_out_from_slab_middle_A": {"In": -0.02}}, "ground_state": {"method": "r²SCAN", "program": "dft", "energy_above_hull_meV_per_atom": 29, "magnetic_order": "none"}, "notes_on_the_results": {"notes": ["The remaining notes are on the crystal's structure and ground state.", "The crystal lies 29 meV per atom above another structure of this formula, one from Alexandria in space group Fm-3m."]}, "run_times": {"this_property": ["The learned potential PET-OMat, first guess at the structure, which DFT may not use (12 atoms): 8 s on 4 vCPUs (AMD EPYC).", "The learned potential PET-OMat, screening and relaxations of candidate slabs, 3 runs (at most 112 atoms): from 36 s (1 face) to 3.2 min (14 faces) on 16 vCPUs (Intel Xeon), summing to 4.5 min.", "r²SCAN relaxation in a fixed cell, 5 runs (cell with vacuum): from 2.8 min (24 atoms, 49 k-points, 5 steps) to 10 min (48 atoms, 28 k-points, 4 steps) on 16 vCPUs (AMD EPYC), summing to 33 min.", "r²SCAN single point, 9 runs: from 42 s (12 atoms, 924 k-points) to 4.6 min (36 atoms, 66 k-points, cell with vacuum) on 16 vCPUs (AMD EPYC), summing to 17 min.", "Together these used 14 vCPU-hours.", "These runs were for 5 cuts of its faces together."]}}